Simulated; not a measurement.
{"material": "HfO2 with Y on 6.25% of the cation sites and Nb on 6.25% of the cation sites, as a (001) film at -2% biaxial strain", "series": ["Fluorite oxides with 2 Y on cation sites and 2 Nb on cation sites, in a cell of 32 formula units, as a (001) film at -2% strain: the host changes", "HfO2 with 2 Y on cation sites and 2 Nb on cation sites, in a cell of 32 formula units, as a (001) film: the strain changes", "HfO2 with 2 X on cation sites and 2 Nb on cation sites, in a cell of 32 formula units, as a (001) film at -2% strain: the element X changes"], "method": "Plane-wave PAW DFT in our DFT code, with static nuclei, in a neutral periodic cell of 32 formula units, Hf28Y2Nb2O64. Structures were searched with the learned potential PET-MAD, which also proposed the steps, and relaxed on r²SCAN+rVV10's forces at the k-point (¼, ¼, ¼). Values in r²SCAN, PBEsol and LDA are each relaxed again in that functional, on its own lattice, and HSE06's are single points on the r²SCAN+rVV10 structures. Energies, gaps and charges are taken on four k-points that include Γ, after a search for lower electronic states, which also tries spin in the main method, and in the others if the gap is narrow. A gap is between the last filled and the first empty level there, a defect's included. The smooth cutoff is centred at 570 eV, or 510 eV in HSE06. The film is a bulk cell with no surfaces, whose plane is held at this strain from the same composition's stress-free polar phase (positive is tensile). It can stretch and shear out of that plane. The polar phase's long axis is a, its polar and spacer layers alternate along b, and its polar axis is c. Space groups are those of the pure oxides. Each phase was tested for a plateau by relaxing its atoms further, towards 0.001 eV/Å, and then its cell if they moved, and any fall of over 0.5 meV per formula unit was kept. The cations are in one fixed quasi-random arrangement. Coordinations are Hoppe's effective ones, with their weighted bond lengths. The search for the tetragonal phase leans against forms in which Hf and Zr lose their eighth bond, and of two searches for a sevenfold phase, one that keeps it whole is preferred to one that half collapses. Each rival phase is clamped to the same plane, in the lowest of the orientations that fit it best. The polar phase has the film's named orientation, and is listed again in its own lowest one, which is the fair match for its rivals. Lattices are in the first one's axes. The orientations that are tried follow the pure phase's shape and symmetry, so with dopants or vacancies an untried one can lie lower. The other methods keep the main one's orientations, which needn't be their lowest, as the functionals differ in how far they favour a denser one. A phase that wasn't found may last in an orientation that fits less well. Two cells' levels are lined up by the mean electrostatic potential at their O atoms. There is no vibrational, surface or interface energy.", "known_errors": ["The checks against measurements give mean differences, for r²SCAN+rVV10 unless another method is named. Our marks were set beforehand. A value's is in brackets, and changes between compositions or stresses have to be within 50% of their size, with 80% going the right way.", "The polar phase's lattice constants, against measured ones of HfO2 with Ce, Y or Zr and of ZrO2: 0.6% off on 16 values (mark 1%). This met our marks.", "The HSE06 gap, against a film of Hf0.5Zr0.5O2: 6% too high on 1 value (mark 10%). This met our marks.", "The tetragonal phase's energy over the monoclinic's at 0 K, against the heats of that change in hot HfO2 and ZrO2: 28% too high on 2 values (mark 30%); the change is 98% off. This missed our marks.", "Whether the dopants with which one lab found a high remanent polarisation (Y, La, Sr, Ba, Nd, Sm and Er) favour polar over monoclinic HfO2, at 6.25%, more than those with a low one (Al, Ga, In, Mg, Co and Ni): 42 of 42 pairs go the right way. This met our marks. The order within either group wasn't tested.", "Which way HfO2's phases move with more Y, Sr, Ba, Mg or Ce, against experiment: 5 of 6 go the right way. This met our marks. The wrong one is Mg's.", "Other dopants weren't checked, nor the effects of vacancies or strain.", "VASP's r²SCAN+rVV10 differs by 6% on 23 energies (of 36 meV per formula unit on average).", "In undoped crystals, on 33 energies (of 47 meV per formula unit on average), the differences from the RPA are 6% for r²SCAN+rVV10, 33% for r²SCAN, 13% for PBEsol, 35% for LDA and 50% for HSE06.", "A doped cell's stress-free phases are searched twice, the second time harder. So a lower form may remain.", "Another quasi-random arrangement of the dopants changed 84 energies between phases by 24% on average, and 28 meV per formula unit at most."], "doubts": ["Some of these results are doubtful; see the notes after them."], "energy_over_the_polar_phase_meV_per_formula_unit": {"monoclinic (P2₁/c)": {"r²SCAN+rVV10": -27.9, "r²SCAN": -43.9, "PBEsol": -43.3, "LDA": -31.7, "HSE06": -48.6, "methods_agree_on_the_sign": "yes"}, "antipolar orthorhombic (Pbca)": {"r²SCAN+rVV10": -47.8, "r²SCAN": -41.7, "PBEsol": -43.4, "LDA": -47.5, "HSE06": -50.3, "methods_agree_on_the_sign": "yes"}, "tetragonal (P4₂/nmc)": {"r²SCAN+rVV10": 35.2, "r²SCAN": 30.7, "PBEsol": 30.9, "LDA": 33.2, "HSE06": 18.5, "methods_agree_on_the_sign": "yes"}, "non-polar orthorhombic (Pbcn)": {"r²SCAN+rVV10": 27.5, "r²SCAN": -15.5, "PBEsol": 26.3, "HSE06": -47.4, "methods_agree_on_the_sign": "no among these, but there is no value in LDA"}, "best-oriented polar": {"r²SCAN+rVV10": -23.3, "r²SCAN": -21.5, "PBEsol": -22.3, "LDA": -23.9, "HSE06": -32.0, "methods_agree_on_the_sign": "yes"}}, "lowest_of_these": {"r²SCAN+rVV10": "antipolar", "r²SCAN": "monoclinic", "PBEsol": "antipolar or monoclinic (within 2 meV)", "LDA": "antipolar", "HSE06": "antipolar or monoclinic (within 2 meV)"}, "changes": {"from": "HfO2 with Y on 6.25% of the cation sites and Nb on 6.25% of the cation sites, as a (001) film at 0% biaxial strain", "the monoclinic (P2₁/c) phase's energy over that of the polar phase in the film's named orientation, in meV per formula unit": {"r²SCAN+rVV10": 3.1, "r²SCAN": 1.0, "PBEsol": 3.7, "LDA": 5.4, "HSE06": 1.7, "methods_agree_on_the_sign": "too close to tell"}, "the antipolar orthorhombic (Pbca) phase's energy over that of the polar phase in the film's named orientation, in meV per formula unit": {"r²SCAN+rVV10": -31.3, "r²SCAN": -29.8, "PBEsol": -29.7, "LDA": -31.3, "HSE06": -41.7, "methods_agree_on_the_sign": "yes"}, "the tetragonal (P4₂/nmc) phase's energy over that of the polar phase in the film's named orientation, in meV per formula unit": {"r²SCAN+rVV10": -20.4, "r²SCAN": -21.8, "PBEsol": -21.3, "LDA": -19.7, "HSE06": -29.7, "methods_agree_on_the_sign": "yes"}, "the non-polar orthorhombic (Pbcn) phase's energy over that of the polar phase in the film's named orientation, in meV per formula unit": {"r²SCAN+rVV10": -51.8, "r²SCAN": -52.8, "PBEsol": -48.6, "HSE06": -52.7, "methods_agree_on_the_sign": "yes among these, but there is no value in LDA", "note": "The other case's record lists a doubt on this."}, "the best-oriented polar phase's energy over that of the polar phase in the film's named orientation, in meV per formula unit": {"r²SCAN+rVV10": -23.3, "r²SCAN": -21.5, "PBEsol": -22.3, "LDA": -23.9, "HSE06": -32.0, "methods_agree_on_the_sign": "yes"}, "the polar phase's gap, in eV": {"r²SCAN+rVV10": 0.02, "r²SCAN": 0.02, "PBEsol": 0.0, "LDA": 0.0, "HSE06": 0.03, "methods_agree_on_the_sign": "too close to tell"}, "the polar phase's last filled and first empty levels, in eV": {"HSE06": [0.05, 0.07]}}, "phases": {"polar orthorhombic (Pca2₁)": {"search": "PET-MAD relaxed 17 starts, of which 17 kept this phase, and r²SCAN+rVV10 refined 1.", "r²SCAN+rVV10": {"a_b_c_A": [5.135, 4.93, 5.125], "angles_deg": [89.7, 89.9, 90.0], "volume_per_cation_site_A3": 32.43, "by_element": {"Y": {"coordination": 6.8, "bond_A": 2.235, "bader_charge_e": 2.24}, "Hf": {"coordination": 6.8, "bond_A": 2.116, "bader_charge_e": 2.72}, "Nb": {"coordination": 6.6, "bond_A": 2.034, "bader_charge_e": 2.88}, "O": {"coordination": 3.4, "bond_A": 2.112, "bader_charge_e": -1.35}}, "mean_anion_shifts_from_fluorite_A": {"tetragonal_along_a": 0.339, "polar_along_c": 0.3, "antipolar_along_c": 0.298}, "mean_stress_in_the_plane_GPa": -10.2, "rms_shift_from_the_pure_phase_A": 0.08}, "r²SCAN": {"a_b_c_A": [5.152, 4.942, 5.138], "angles_deg": [89.7, 89.9, 90.0]}, "PBEsol": {"a_b_c_A": [5.131, 4.929, 5.124], "angles_deg": [89.7, 89.9, 90.0]}, "LDA": {"a_b_c_A": [5.085, 4.889, 5.083], "angles_deg": [89.7, 89.9, 90.0]}, "gap_eV": {"r²SCAN+rVV10": 3.57, "r²SCAN": 3.57, "PBEsol": 3.14, "LDA": 3.16, "HSE06": 4.69}}, "monoclinic (P2₁/c)": {"search": "PET-MAD relaxed 20 starts, of which 20 kept this phase, and r²SCAN+rVV10 refined 4.", "r²SCAN+rVV10": {"a_b_c_A": [5.135, 4.93, 5.34], "angles_deg": [98.0, 90.0, 90.0], "volume_per_cation_site_A3": 33.47, "by_element": {"Y": {"coordination": 6.7, "bond_A": 2.223, "bader_charge_e": 2.23}, "Hf": {"coordination": 6.6, "bond_A": 2.108, "bader_charge_e": 2.71}, "Nb": {"coordination": 6.3, "bond_A": 2.025, "bader_charge_e": 2.88}, "O": {"coordination": 3.4, "bond_A": 2.107, "bader_charge_e": -1.35}}, "mean_stress_in_the_plane_GPa": -9.8}, "r²SCAN": {"a_b_c_A": [5.152, 4.942, 5.373], "angles_deg": [98.1, 90.0, 90.0]}, "PBEsol": {"a_b_c_A": [5.131, 4.929, 5.357], "angles_deg": [98.3, 90.0, 90.0]}, "LDA": {"a_b_c_A": [5.085, 4.889, 5.301], "angles_deg": [98.3, 90.0, 90.0]}, "gap_eV": {"r²SCAN+rVV10": 3.6, "r²SCAN": 3.57, "PBEsol": 3.13, "LDA": 3.15, "HSE06": 4.7}, "last_filled_and_first_empty_levels'_shifts_from_the_polar_phase_eV": {"HSE06": [-0.08, -0.07]}}, "antipolar orthorhombic (Pbca)": {"search": "PET-MAD relaxed 18 starts, of which 18 kept this phase, and r²SCAN+rVV10 refined 1.", "r²SCAN+rVV10": {"a_b_c_A": [5.135, 4.93, 5.231], "volume_per_cation_site_A3": 33.11, "by_element": {"Y": {"coordination": 6.8, "bond_A": 2.26, "bader_charge_e": 2.25}, "Hf": {"coordination": 6.8, "bond_A": 2.134, "bader_charge_e": 2.73}, "Nb": {"coordination": 6.7, "bond_A": 2.052, "bader_charge_e": 2.88}, "O": {"coordination": 3.4, "bond_A": 2.13, "bader_charge_e": -1.35}}, "mean_stress_in_the_plane_GPa": 0.4}, "r²SCAN": {"a_b_c_A": [5.152, 4.942, 5.242]}, "PBEsol": {"a_b_c_A": [5.131, 4.929, 5.229]}, "LDA": {"a_b_c_A": [5.085, 4.889, 5.187]}, "gap_eV": {"r²SCAN+rVV10": 3.57, "r²SCAN": 3.56, "PBEsol": 3.15, "LDA": 3.17, "HSE06": 4.68}, "last_filled_and_first_empty_levels'_shifts_from_the_polar_phase_eV": {"HSE06": [-0.15, -0.15]}}, "tetragonal (P4₂/nmc)": {"search": "PET-MAD relaxed 17 starts, of which 17 kept this phase, and r²SCAN+rVV10 refined 1.", "r²SCAN+rVV10": {"a_b_c_A": [5.135, 4.93, 5.254], "angles_deg": [93.0, 89.1, 90.0], "volume_per_cation_site_A3": 33.21, "by_element": {"Y": {"coordination": 7.6, "bond_A": 2.294, "bader_charge_e": 2.26}, "Hf": {"coordination": 6.5, "bond_A": 2.117, "bader_charge_e": 2.73}, "Nb": {"coordination": 4.4, "bond_A": 1.911, "bader_charge_e": 2.85}, "O": {"coordination": 3.2, "bond_A": 2.111, "bader_charge_e": -1.35}}, "mean_stress_in_the_plane_GPa": -5.2, "rms_shift_from_the_pure_phase_A": 0.23, "share_of_Hf_and_Zr_with_eight_bonds_of_those_that_vacancies_allow": 0.43}, "r²SCAN": {"a_b_c_A": [5.152, 4.942, 5.281], "angles_deg": [93.2, 89.0, 90.0]}, "PBEsol": {"a_b_c_A": [5.131, 4.929, 5.249], "angles_deg": [93.2, 89.1, 90.0]}, "LDA": {"a_b_c_A": [5.085, 4.889, 5.178], "angles_deg": [92.8, 89.2, 90.0]}, "gap_eV": {"r²SCAN+rVV10": 3.77, "r²SCAN": 3.76, "PBEsol": 3.34, "LDA": 3.35, "HSE06": 4.9}, "last_filled_and_first_empty_levels'_shifts_from_the_polar_phase_eV": {"HSE06": [-0.13, 0.08]}}, "non-polar orthorhombic (Pbcn)": {"search": "PET-MAD relaxed 17 starts, of which 17 kept this phase, and r²SCAN+rVV10 refined 1.", "r²SCAN+rVV10": {"a_b_c_A": [5.135, 4.93, 5.73], "volume_per_cation_site_A3": 36.26, "by_element": {"Y": {"coordination": 5.8, "bond_A": 2.217, "bader_charge_e": 2.26}, "Hf": {"coordination": 5.8, "bond_A": 2.074, "bader_charge_e": 2.73}, "Nb": {"coordination": 5.5, "bond_A": 1.977, "bader_charge_e": 2.9}, "O": {"coordination": 2.8, "bond_A": 2.072, "bader_charge_e": -1.36}}, "mean_stress_in_the_plane_GPa": -2.5}, "r²SCAN": {"a_b_c_A": [5.152, 4.942, 5.759]}, "PBEsol": {"a_b_c_A": [5.131, 4.929, 5.737]}, "gap_eV": {"r²SCAN+rVV10": 4.09, "r²SCAN": 4.08, "PBEsol": 3.68, "HSE06": 5.2}, "last_filled_and_first_empty_levels'_shifts_from_the_polar_phase_eV": {"HSE06": [-0.4, 0.11]}}, "best-oriented polar": {"search": "PET-MAD relaxed 18 starts, of which 18 kept this phase, and r²SCAN+rVV10 refined 2.", "r²SCAN+rVV10": {"a_b_c_A": [5.135, 4.93, 5.258], "volume_per_cation_site_A3": 33.28, "by_element": {"Y": {"coordination": 6.8, "bond_A": 2.254, "bader_charge_e": 2.25}, "Hf": {"coordination": 6.7, "bond_A": 2.13, "bader_charge_e": 2.73}, "Nb": {"coordination": 6.5, "bond_A": 2.043, "bader_charge_e": 2.88}, "O": {"coordination": 3.4, "bond_A": 2.126, "bader_charge_e": -1.35}}, "mean_stress_in_the_plane_GPa": -0.7}, "r²SCAN": {"a_b_c_A": [5.152, 4.942, 5.274]}, "PBEsol": {"a_b_c_A": [5.131, 4.929, 5.254]}, "LDA": {"a_b_c_A": [5.085, 4.889, 5.207]}, "gap_eV": {"r²SCAN+rVV10": 3.55, "r²SCAN": 3.56, "PBEsol": 3.14, "LDA": 3.16, "HSE06": 4.67}, "last_filled_and_first_empty_levels'_shifts_from_the_polar_phase_eV": {"HSE06": [-0.05, -0.08]}}}, "r²SCAN+rVV10_structure_of_the_polar_phase": {"cell_A": [[10.271, 0.0, 0.0], [0.0, 9.859, 0.0], [0.02, 0.054, 10.249]], "fractional_positions": {"Y": "0.0130 0.0077 0.0024; 0.5139 0.5053 0.5013", "Hf": "0.0174 0.0093 0.5001; 0.9834 0.2412 0.2520; 0.9840 0.2402 0.7492; 0.0157 0.5103 0.9999; 0.0170 0.5090 0.4998; 0.9825 0.7403 0.2522; 0.9815 0.7397 0.7488; 0.2341 0.0106 0.2492; 0.2325 0.0112 0.7503; 0.2648 0.2390 0.9970; 0.2673 0.2383 0.4976; 0.2334 0.5094 0.7521; 0.2688 0.7424 0.9974; 0.2654 0.7418 0.5010; 0.5171 0.0103 0.0015; 0.5159 0.0091 0.4980; 0.4854 0.2403 0.2513; 0.4831 0.2385 0.7509; 0.5171 0.5089 0.9993; 0.4842 0.7405 0.2497; 0.7345 0.0108 0.2504; 0.7359 0.0103 0.7526; 0.7673 0.2429 0.0020; 0.7679 0.2400 0.5009; 0.7330 0.5117 0.2498; 0.7334 0.5092 0.7503; 0.7676 0.7404 0.9982; 0.7661 0.7400 0.4992", "Nb": "0.2332 0.5109 0.2475; 0.4836 0.7409 0.7480", "O": "0.1336 0.1559 0.1303; 0.1214 0.1470 0.3758; 0.1297 0.1474 0.6238; 0.1269 0.1549 0.8697; 0.0676 0.4204 0.1913; 0.1894 0.4151 0.4260; 0.0667 0.4130 0.6826; 0.1876 0.4164 0.9366; 0.1362 0.6461 0.1282; 0.1196 0.6466 0.3745; 0.1320 0.6458 0.6247; 0.1193 0.6471 0.8756; 0.0691 0.9107 0.1969; 0.1884 0.9135 0.4369; 0.0676 0.9101 0.6811; 0.1927 0.9097 0.9268; 0.3806 0.1105 0.1246; 0.3709 0.0945 0.3739; 0.3803 0.1014 0.6245; 0.3712 0.1011 0.8754; 0.3115 0.3489 0.1883; 0.4335 0.3238 0.4277; 0.3177 0.3416 0.6771; 0.4336 0.3379 0.9338; 0.3781 0.5994 0.1266; 0.3587 0.6065 0.3678; 0.3805 0.6126 0.6344; 0.3722 0.6054 0.8745; 0.3201 0.8424 0.1746; 0.4378 0.8329 0.4354; 0.3206 0.8376 0.6874; 0.4419 0.8349 0.9263; 0.6307 0.1480 0.1253; 0.6201 0.1458 0.3743; 0.6303 0.1426 0.6259; 0.6177 0.1485 0.8769; 0.5641 0.4126 0.1819; 0.6925 0.4074 0.4251; 0.5684 0.4100 0.6964; 0.6872 0.4171 0.9374; 0.6279 0.6484 0.1223; 0.6251 0.6539 0.3705; 0.6288 0.6554 0.6319; 0.6167 0.6514 0.8720; 0.5651 0.9140 0.1849; 0.6863 0.9148 0.4371; 0.5609 0.9064 0.6902; 0.6872 0.9159 0.9365; 0.8754 0.1103 0.1322; 0.8708 0.1031 0.3767; 0.8822 0.1012 0.6259; 0.8636 0.1115 0.8712; 0.8202 0.3448 0.1806; 0.9409 0.3345 0.4366; 0.8161 0.3385 0.6811; 0.9396 0.3370 0.9352; 0.8822 0.6062 0.1240; 0.8712 0.6009 0.3748; 0.8793 0.6024 0.6232; 0.8691 0.5965 0.8743; 0.8171 0.8405 0.1790; 0.9352 0.8362 0.4336; 0.8139 0.8391 0.6813; 0.9311 0.8284 0.9231"}}, "notes_on_the_results": {"doubts": ["The cell that is listed as tetragonal is so only on average. It has distorted with the cell's own period, and only 43% of the Hf and Zr that could have eight bonds keep them. An undistorted tetragonal phase would lie higher.", "In LDA, the Pbcn phase relaxed to a structure nearer to the monoclinic phase. It ended 0.18 Å rms from the pure monoclinic phase, with 0 atoms over 0.7 Å from its sites, and 28% of the way to the tetragonal phase."]}, "run_times": ["one phase's search with PET-MAD, and its r²SCAN+rVV10 relaxations in our DFT code, 10 runs (96 atoms): 120 to 267 s each on 8 vCPUs (AMD EPYC).", "tighter r²SCAN+rVV10 relaxations of the phases in our DFT code, 7 runs (96 atoms): 71 to 130 s each on 8 vCPUs (AMD EPYC 9755, Intel Xeon).", "one phase's r²SCAN+rVV10 relaxations in our DFT code as a clamped film, with starts and steps from PET-MAD, 6 runs (96 atoms): 147 to 446 s each on 8 vCPUs (AMD EPYC 9755, Intel Xeon).", "r²SCAN+rVV10 single points in our DFT code, with a search for lower electronic states and Bader charges (96 atoms): 2,358 s on 8 vCPUs (AMD EPYC 9755).", "the phases, bands and saddle relaxed again in r²SCAN, in our DFT code, with steps from PET-MAD (96 atoms): 2,601 s on 8 vCPUs (AMD EPYC 9755).", "tighter r²SCAN relaxations of the phases in our DFT code (96 atoms): 550 s on 8 vCPUs (AMD EPYC 9755).", "r²SCAN single points in our DFT code, with a search for lower electronic states (96 atoms): 1,101 s on 8 vCPUs (AMD EPYC 9755).", "the phases, bands and saddle relaxed again in PBEsol, in our DFT code, with steps from PET-MAD (96 atoms): 1,630 s on 8 vCPUs (AMD EPYC 9755).", "tighter PBEsol relaxations of the phases in our DFT code (96 atoms): 366 s on 8 vCPUs (AMD EPYC 9755).", "PBEsol single points in our DFT code, with a search for lower electronic states (96 atoms): 273 s on 8 vCPUs (AMD EPYC 9755).", "the phases, bands and saddle relaxed again in LDA, in our DFT code, with steps from PET-MAD (96 atoms): 1,744 s on 8 vCPUs (AMD EPYC 9755).", "tighter LDA relaxations of the phases in our DFT code (96 atoms): 287 s on 8 vCPUs (AMD EPYC 9755).", "LDA single points in our DFT code, with a search for lower electronic states (96 atoms): 252 s on 8 vCPUs (AMD EPYC 9755).", "HSE06 single points in our DFT code, with a search for lower electronic states (96 atoms): 91 s on one H100."]}